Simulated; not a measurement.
{"formula": "Sr2CuRhO6", "space_group": "I4/m", "property": "magnetic ground state among collinear orders", "method": {"name": "r²SCAN", "program": "dft", "known_error": "On oxides and halides that come out as metals without a U in our tests, it told rightly whether a magnet has a net moment or is an antiferromagnet in 25 of 44, and gave moments to 32 of 38 that have no magnetic order. Its competing phases and elements may have used any of our builds. Put on one zero, their energies agreed within 0.13 meV per atom in nine of ten, but about one magnetic run in fifty ended in another state."}, "notes": ["The moments are spins alone, and a site's is that within a sphere whose radius is about 0.4 of its atom's shortest bond. That holds only a third to three quarters of a 4d or 5d ion's spin.", "A label such as O2 counts that element's sites, in the structure's order.", "Without a U, r²SCAN can turn an insulating oxide or halide with moments into a metal.", "r²SCAN can give a metal moments that are too large, or that the real one lacks, and can choose the wrong order."], "caution": "Some of these results are doubtful; see the notes after them.", "values": {"magnetic_order": "ferromagnetic", "kind_of_order_is_decided_in_this_method": true, "net_moment_μB_per_formula_unit": 4.0, "magnetisation_T": 0.39, "site_moments_μB": {"Cu": 0.79, "Rh": 1.15, "O2": 0.28, "O1": 0.26}, "spin_polarisation_at_fermi_level_percent": -100, "whole_band_gap_of_the_insulating_spin_eV": 2.21, "list_of_orders": [{"order": "spins opposed in all of the Cu–Rh pairs at 4.31 Å and none of the Rh–Rh pairs at 5.29 Å (0.3 μB on Cu)", "energy_meV_per_magnetic_atom": -3.5}, {"order": "parallel spins (no moment on Cu)", "energy_meV_per_magnetic_atom": 0}, {"order": "spins opposed in all of the Rh–Rh pairs at 5.29 Å (no moment on Cu)", "energy_meV_per_magnetic_atom": 7.2}]}, "structure": {"cell": {"a": 5.436, "c": 8.094}, "sites": [["Sr", "4d", 0, 0.5, 0.25], ["Cu", "2a", 0, 0, 0], ["Rh", "2b", 0, 0, 0.5], ["O", "4e", 0, 0, 0.2597], ["O", "8h", 0.2037, 0.2999, 0]], "relaxed_in": "r²SCAN", "starting_structure": "a calculated one from the Open Quantum Materials Database"}, "ground_state": {"method": "r²SCAN", "program": "dft", "energy_above_hull_meV_per_atom": 25}, "notes_on_the_results": {"notes": ["By their coarse meshes of k-points, the list's energies can be several meV off.", "The polarisation is averaged over about 0.1 eV, and is negative since it favours the minority spin.", "The crystal's relaxation began in space group P-1 with 10 atoms in the primitive cell, and ended within 0.03 Å of the higher symmetry of space group I4/m.", "The pairs that O bridges at over 140° are Cu–O–Rh at 3.84 Å (158°) and 4.05 Å (180°).", "This is the lowest state found from 12 collinear starts. The list's distances and energies, per Cu or Rh atom, are from rougher runs with fewer k-points, on the structure to which parallel spins first relaxed. With the two compared states relaxed and with the full k-points, the best other state lies 8.6 meV per Cu or Rh atom higher. The list leaves out further states, from +8.1 up.", "The Cu and Rh ions lie on a symmetry axis and, by a rough count from the net moment, may have their d level partly filled. Uniform strains that split it led to no clearly lower state, but no run started from a Jahn–Teller distortion that alternates from ion to ion. So r²SCAN could have missed a gap that needs such a distortion, or an order of the orbitals or charges.", "It is a half-metal, with its gap in the majority spin.", "The ground state leaves out spin–orbit coupling, which is strong on Rh, and can change or remove the moments, and with them the order and any gap."]}}